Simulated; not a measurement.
{"formula": "AuTe2S", "space_group": "P-1", "property": "Bader charges", "method": {"name": "r²SCAN+rVV10, with Bader's analysis of the density", "program": "our DFT code", "known_error": "In our tests on over 100 crystals, our DFT code's and VASP's mean charges of an element differed by 0.01 e in the median, and by about 0.3 e at most, in perchlorates, where our DFT code's match a calculation with all the electrons."}, "notes": ["Sites are numbered by element in the order of the structure's list, and are given only where an element's atoms differ by 0.05 e or more.", "A Bader charge is not an oxidation state: in a salt it's usually smaller, and in an alloy it also counts how the atoms share the space.", "Our own script averages the atoms' charges, and gives any maximum of the density on a bond between two like atoms of a non-metal or metalloid to those atoms.", "Electrons between the atoms, as in an electride, count as an atom's unless the density has a maximum there.", "The values leave out spin–orbit coupling."], "structure": {"cell": {"a": 4.105, "b": 6.654, "c": 8.613, "alpha": 106.85, "beta": 95.83, "gamma": 105.03}, "sites": [["Au", "2i", 0.1124, 0.2566, 0.0733], ["Te", "2i", 0.2982, 0.6941, 0.7063], ["Te", "2i", 0.516, 0.2215, 0.85], ["S", "2i", 0.1836, 0.2847, 0.6143]], "relaxed_in": "r²SCAN+rVV10", "starting_structure": "a calculated one from the Alexandria database"}, "values": {"mean_charges_e": {"Au": -0.25, "Te": 0.41, "S": -0.58}, "charges_of_unlike_sites_e": {"Te1": 0.48, "Te2": 0.34}, "mean_basin_volumes_Å3": {"Au": 23.2, "Te": 27.9, "S": 27.8}}, "ground_state": {"method": "r²SCAN+rVV10", "program": "our DFT code", "energy_above_hull_meV_per_atom": 121, "magnetic_order": "none"}, "run_times": {"this_property": ["Our DFT code, r²SCAN+rVV10 single point with Bader charges (8 atoms, 480 k-points): 22 s on 16 vCPUs (AMD EPYC)."]}}